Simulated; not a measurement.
{"formula": "Y3AuC", "space_group": "Pnma", "property": "relaxed structure and formation energy", "method": {"name": "r²SCAN", "program": "our DFT code", "known_error": "On alloys and other crystals with few anions or none in our tests, it missed measured formation enthalpies by 0.05 eV per atom and volumes by 1.5% on average. Its competing phases and elements may have used any of our builds. Put on one zero, their energies agreed within 0.13 meV per atom in nine of ten, but about one magnetic run in fifty ended in another state."}, "notes": ["A learned potential took the relaxation's first steps, and DFT finished it. No distortion of lower symmetry was looked for, except any that an order of spins or orbitals brings, so the crystal may be unstable against one.", "The values with spin–orbit coupling rest on a further run, with no atom moved. All the others leave it out. In our tests on six compounds, our DFT code and VASP differed by 0.01 eV per atom on average in the coupling's effect on the formation energy.", "The hull is built from a list of measured and predicted phases of these elements, in the same method. Most of those were relaxed by a learned potential and then loosely by DFT, which in a few left the potential's cell as it was.", "In our tests the cohesive energies of 22 transition metals missed by 0.4 eV per atom on average, and a compound carries its elements' errors in proportion.", "The states at the Fermi level are averaged over about 0.1 eV.", "A label such as Y1 counts that element's sites, in the structure's order.", "The formation energy is relative to hcp Y (ferromagnetic in r²SCAN, unlike the real metal; the moments lower that metal by about 40 meV per Y atom), fcc Au and graphite.", "Our list of phases has no other structure of this formula, so none was compared."], "values": {"formation_energy_eV_per_atom": -0.637, "energy_above_hull_meV_per_atom": 0, "cohesive_energy_eV_per_atom": 5.32, "band_gap_eV": 0.0, "states_at_fermi_level_per_eV_per_atom": 0.8, "unenhanced_sommerfeld_coefficient_mJ_per_K2_per_mol_of_atoms": 1.88, "density_g_per_cm3": 6.99, "volume_Å3_per_atom": 22.59, "magnetic_order": "none", "formation_energy_with_spin_orbit_eV_per_atom": -0.661, "band_gap_with_spin_orbit_eV": 0.0, "states_at_fermi_level_with_spin_orbit_per_eV_per_atom": 0.77, "dimensions_of_bonding": 3, "is_polar": false, "nearest_neighbours_Å": {"Y–C": 2.47, "Y–Au": 2.94}, "neighbours": {"Y1": "2 C at 2.47 Å (151° apart), 2 Au at 2.94 and 3.08 Å and 8 Y at 3.50 to 3.54 Å", "Y2": "2 C at 2.49 and 2.51 Å (152° apart), 3 Au (1 at 2.97, 1 at 3.15 and 1 at 3.41 Å) and 8 Y at 3.50 to 3.54 Å", "Au": "8 Y at 2.94 to 3.41 Å", "C": "6 Y (2 at 2.47, 2 at 2.49 and 2 at 2.51 Å) [CY₆ octahedron]"}, "lowest_mixture_of_other_formulas": [{"formula": "Y2C", "space_group": "R-3m", "share_of_atoms": 0.6, "formation_energy_eV_per_atom": -0.418, "structure_is_from": "the Materials Project"}, {"formula": "YAu", "space_group": "Cmcm", "share_of_atoms": 0.4, "formation_energy_eV_per_atom": -0.957, "structure_is_from": "the Materials Project"}], "energy_above_that_mixture_meV_per_atom": -3}, "structure": {"cell": {"a": 6.989, "b": 9.579, "c": 6.747}, "sites": [["Y", "4c", 0.0184, 0.25, 0.0904], ["Y", "8d", 0.2109, 0.0463, 0.7066], ["Au", "4c", 0.4465, 0.25, 0.9805], ["C", "4a", 0, 0, 0]], "relaxed_in": "r²SCAN", "before_relaxation": {"source": "a guess, made by putting other elements into another crystal's structure, and relaxing or resizing it with learned potentials", "space_group": "Pnma", "cell": {"a": 6.956, "b": 9.603, "c": 6.708}, "sites": [["Y", "4c", 0.0205, 0.25, 0.0904], ["Y", "8d", 0.2124, 0.0454, 0.7101], ["Au", "4c", 0.4469, 0.25, 0.9803], ["C", "4a", 0, 0, 0]]}}, "notes_on_the_results": {"notes": ["The relaxed crystal is itself among the listed phases, one built by analogy with a form of Sc₃AuC.", "No lower state came from starting with parallel or opposed spins."]}, "run_times": {"relaxation_and_ground_state": ["The learned potential PET-MAD, first guess at the structure, which DFT may not use (20 atoms): 18 s on 4 vCPUs (AMD EPYC).", "Our DFT code, r²SCAN single point, 2 runs (20 atoms): 16 s (72 k-points, light settings) and 53 s (24 k-points, spin-polarised) on 4 vCPUs (AMD EPYC).", "Our DFT code, r²SCAN single point, 18 runs (20 atoms): from 16 s to 39 s (both of those: 72 k-points, spin-polarised, light settings) on 16 vCPUs (AMD EPYC), summing to 7.7 min.", "Our DFT code, r²SCAN relaxation (20 atoms, 96 k-points, 6 steps): 21 s on 16 vCPUs (AMD EPYC).", "Our DFT code, r²SCAN single point with band energies (20 atoms, 96 k-points, bands at 116 k-points): 29 s on 16 vCPUs (AMD EPYC).", "Our DFT code, r²SCAN single point with density of states (20 atoms, 54 k-points, 432-point k-mesh for the density of states): 16 s on 16 vCPUs (AMD EPYC).", "Our DFT code, r²SCAN+SOC single point with density of states (20 atoms, 54 k-points, 432-point k-mesh for the density of states): 59 s on 16 vCPUs (AMD EPYC).", "Together these used 2.7 vCPU-hours."]}}